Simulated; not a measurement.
{"formula": "La3Si2O8Cl", "space_group": "C2/c", "property": "phonon spectrum", "method": {"name": "harmonic phonons by finite displacements in r²SCAN", "program": "The DFT code for the forces and phonopy 4.13 for the interpolation, with our own scripts for the force constants and sums", "known_error": "In our tests of r²SCAN on insulators without moments, the highest optical frequency at Γ, without any longitudinal shift, was typically 1.3% from the measured one (91 crystals) and the entropy at 298 K 1.2% (62), with nine in ten within about 6 and 4%, but one soft polar mode was 30% too low."}, "notes": ["The force constants are from frozen waves at 6 distinct wavevectors, on a superlattice that is at least 13 Å across.", "The LO–TO splitting is from Born charges and ε∞ found by perturbation theory with r²SCAN.", "The optical frequencies at Γ are without the shift of the longitudinal modes.", "The sums over the modes are given whether or not the crystal survives to each temperature, and leave out anharmonicity and thermal expansion.", "An instability between the calculated wavevectors could be missed, as could a weak one to a uniform strain.", "The Debye temperature is that of a Debye spectrum with the same mean frequency, and can lie far from the usual one, which rests on the sound waves.", "The dispersion's lines are in the reciprocal axes of the conventional cell, and run from Γ up to the wave that doubles the primitive cell. A point with * is interpolated, which is least sure for the lowest branches, and can make a real mode imaginary. At ζ = 0 the longitudinal modes have their shift for that direction.", "Wavevectors q are in the reciprocal axes of the conventional cell.", "The remaining notes are on the crystal's structure and ground state.", "The gap in r²SCAN is typically 20 to 30% too narrow, by our tests."], "values": {"has_imaginary_modes": false, "highest_frequency_cm-1": 1027, "optical_frequencies_at_gamma_cm-1": [47, 49, 77, 80, 93, 94, 97, 105, 110, 113, 125, 130, 130, 132, 133, 138, 148, 155, 167, 174, 181, 182, 185, 189, 190, 194, 198, 205, 208, 213, 216, 221, 223, 226, 231, 237, 243, 253, 255, 269, 270, 289, 289, 295, 309, 364, 371, 387, 395, 405, 415, 422, 455, 471, 486, 490, 492, 507, 514, 515, 528, 528, 546, 562, 573, 830, 833, 834, 835, 863, 873, 880, 883, 903, 905, 906, 922, 957, 964, 974, 1018], "highest_longitudinal_frequency_at_gamma_cm-1": 1027, "frequencies_at_zone_boundary_cm-1": {"q = (1, 0, 0)": [39, 43, 56, 59, 72, 73, 76, 77, 88, 106, 111, 112, 113, 115, 118, 126, 130, 139, 141, 154, 159, 167, 168, 174, 178, 184, 190, 199, 203, 211, 213, 216, 221, 223, 228, 230, 232, 236, 247, 250, 260, 264, 270, 276, 281, 285, 297, 307, 353, 375, 376, 397, 403, 439, 443, 445, 472, 488, 506, 506, 507, 515, 527, 528, 537, 539, 546, 581, 829, 830, 833, 837, 872, 872, 882, 900, 901, 911, 920, 933, 958, 964, 984, 1001], "q = (1, 0, 1/2)": [39, 39, 67, 67, 71, 71, 74, 74, 87, 87, 104, 104, 122, 122, 128, 128, 139, 139, 142, 142, 161, 161, 172, 172, 192, 192, 197, 197, 203, 203, 215, 215, 218, 218, 226, 226, 236, 236, 241, 241, 254, 254, 279, 279, 290, 290, 291, 291, 361, 361, 403, 403, 423, 423, 432, 432, 479, 479, 500, 500, 519, 519, 520, 520, 550, 550, 565, 565, 829, 829, 835, 835, 874, 874, 892, 892, 905, 905, 911, 911, 979, 979, 991, 991], "q = (1/2, 1/2, 0)": [41, 46, 59, 66, 70, 80, 89, 92, 93, 98, 100, 106, 117, 120, 126, 130, 141, 148, 152, 160, 165, 168, 172, 173, 176, 185, 190, 193, 197, 207, 211, 211, 214, 224, 226, 230, 242, 247, 248, 253, 257, 258, 273, 274, 277, 292, 299, 303, 351, 367, 384, 391, 397, 408, 439, 459, 473, 486, 489, 507, 509, 517, 524, 532, 532, 536, 564, 572, 828, 833, 834, 836, 867, 872, 878, 885, 896, 900, 944, 959, 967, 968, 985, 989], "q = (1/2, 1/2, 1/2)": [43, 49, 57, 71, 82, 84, 87, 92, 92, 100, 101, 108, 114, 114, 124, 135, 141, 151, 151, 162, 169, 173, 174, 178, 180, 182, 186, 191, 193, 206, 213, 213, 223, 224, 227, 233, 235, 243, 244, 248, 257, 260, 264, 275, 276, 277, 297, 308, 359, 378, 379, 392, 398, 415, 432, 442, 472, 479, 488, 501, 509, 517, 527, 531, 550, 558, 560, 569, 828, 833, 834, 836, 867, 872, 880, 882, 914, 917, 919, 922, 969, 972, 995, 999], "q = (0, 0, 1/2)": [44, 44, 56, 56, 59, 59, 92, 92, 99, 99, 115, 115, 116, 116, 130, 130, 134, 134, 138, 138, 150, 150, 166, 166, 190, 190, 194, 194, 200, 200, 206, 206, 208, 208, 225, 225, 233, 233, 248, 248, 260, 260, 265, 265, 294, 294, 328, 328, 371, 371, 393, 393, 412, 412, 440, 440, 469, 469, 489, 489, 514, 514, 536, 536, 552, 552, 570, 570, 831, 831, 835, 835, 869, 869, 883, 883, 908, 908, 911, 911, 966, 966, 1023, 1023]}, "dispersion_cm-1": {"(ζ, 0, 0)": {"ζ = 0": [0, 0, 0, 47, 49, 77, 80, 93, 94, 100, 105, 110, 113, 125, 130, 131, 132, 133, 138, 148, 166, 174, 175, 181, 182, 188, 189, 190, 198, 205, 208, 212, 216, 221, 223, 226, 231, 237, 238, 253, 255, 269, 270, 289, 289, 295, 303, 309, 364, 371, 387, 395, 405, 415, 425, 455, 481, 486, 490, 507, 514, 515, 523, 528, 530, 546, 562, 573, 830, 833, 834, 835, 863, 880, 883, 897, 903, 906, 922, 932, 957, 965, 974, 1018], "ζ = 1/2*": [34, 34, 46, 46, 59, 75, 76, 88, 95, 97, 101, 110, 113, 120, 124, 130, 131, 137, 148, 150, 159, 170, 173, 178, 179, 184, 188, 194, 205, 206, 210, 214, 218, 222, 224, 231, 236, 237, 239, 253, 259, 264, 272, 279, 285, 291, 306, 306, 356, 375, 380, 396, 404, 425, 433, 454, 479, 484, 493, 510, 511, 515, 526, 527, 531, 544, 553, 578, 830, 831, 834, 836, 866, 877, 882, 898, 902, 909, 921, 932, 957, 964, 978, 1010], "ζ = 1": [39, 43, 56, 59, 72, 73, 76, 77, 88, 106, 111, 112, 113, 115, 118, 126, 130, 139, 141, 154, 159, 167, 168, 174, 178, 184, 190, 199, 203, 211, 213, 216, 221, 223, 228, 230, 232, 236, 247, 250, 260, 264, 270, 276, 281, 285, 297, 307, 353, 375, 376, 397, 403, 439, 443, 445, 472, 488, 506, 506, 507, 515, 527, 528, 537, 539, 546, 581, 829, 830, 833, 837, 872, 872, 882, 900, 901, 911, 920, 933, 958, 964, 984, 1001]}, "(0, ζ, 0)": {"ζ = 0": [0, 0, 0, 47, 49, 77, 80, 93, 94, 97, 105, 113, 113, 125, 130, 130, 132, 134, 143, 148, 155, 167, 174, 181, 185, 188, 189, 190, 194, 201, 208, 213, 216, 216, 223, 226, 231, 237, 243, 253, 255, 268, 270, 289, 289, 295, 305, 315, 364, 372, 387, 395, 405, 415, 422, 471, 476, 489, 492, 504, 507, 514, 515, 528, 528, 546, 562, 573, 830, 833, 834, 836, 863, 873, 880, 883, 903, 905, 922, 957, 964, 966, 974, 1023], "ζ = 1/2*": [39, 49, 62, 65, 69, 72, 88, 90, 94, 103, 105, 110, 115, 117, 124, 128, 141, 153, 155, 158, 168, 170, 172, 175, 180, 182, 183, 191, 197, 208, 208, 212, 212, 227, 228, 230, 241, 244, 250, 254, 257, 265, 267, 267, 281, 292, 297, 305, 354, 364, 384, 391, 394, 412, 436, 462, 471, 485, 494, 502, 509, 519, 524, 532, 533, 536, 562, 573, 829, 830, 836, 836, 869, 871, 877, 884, 896, 900, 943, 959, 966, 970, 981, 991], "ζ = 1": [39, 43, 56, 59, 72, 73, 76, 77, 88, 106, 111, 112, 113, 115, 118, 126, 130, 139, 141, 154, 159, 167, 168, 174, 178, 184, 190, 199, 203, 211, 213, 216, 221, 223, 228, 230, 232, 236, 247, 250, 260, 264, 270, 276, 281, 285, 297, 307, 353, 375, 376, 397, 403, 439, 443, 445, 472, 488, 506, 506, 507, 515, 527, 528, 537, 539, 546, 581, 829, 830, 833, 837, 872, 872, 882, 900, 901, 911, 920, 933, 958, 964, 984, 1001]}, "(0, 0, ζ)": {"ζ = 0": [0, 0, 0, 49, 50, 77, 80, 93, 94, 97, 105, 110, 113, 125, 130, 132, 132, 133, 138, 148, 157, 170, 174, 181, 182, 189, 190, 192, 194, 198, 205, 208, 216, 219, 221, 223, 226, 237, 242, 253, 255, 269, 270, 275, 289, 295, 309, 341, 364, 371, 387, 399, 405, 415, 422, 455, 471, 486, 490, 494, 507, 514, 515, 528, 546, 562, 573, 575, 830, 833, 834, 835, 863, 873, 880, 883, 903, 906, 914, 922, 957, 974, 1018, 1027], "ζ = 1/4*": [28, 28, 44, 49, 64, 73, 76, 93, 94, 98, 102, 112, 115, 126, 130, 130, 131, 134, 140, 146, 159, 162, 164, 174, 181, 190, 190, 196, 197, 199, 204, 207, 213, 218, 220, 223, 229, 239, 242, 250, 254, 265, 270, 271, 292, 294, 314, 338, 366, 377, 379, 404, 414, 414, 416, 454, 470, 476, 487, 492, 510, 515, 524, 535, 544, 562, 569, 574, 831, 832, 834, 835, 865, 872, 881, 884, 905, 906, 912, 919, 960, 972, 1019, 1026], "ζ = 1/2": [44, 44, 56, 56, 59, 59, 92, 92, 99, 99, 115, 115, 116, 116, 130, 130, 134, 134, 138, 138, 150, 150, 166, 166, 190, 190, 194, 194, 200, 200, 206, 206, 208, 208, 225, 225, 233, 233, 248, 248, 260, 260, 265, 265, 294, 294, 328, 328, 371, 371, 393, 393, 412, 412, 440, 440, 469, 469, 489, 489, 514, 514, 536, 536, 552, 552, 570, 570, 831, 831, 835, 835, 869, 869, 883, 883, 908, 908, 911, 911, 966, 966, 1023, 1023]}}, "density_of_states": {"bin_width_cm-1": 100, "percent_of_modes": [12, 23, 21, 6, 9, 10, 0, 0, 10, 8, 1]}, "mean_frequency_cm-1": 384, "mean_frequency_by_element_cm-1": {"La": 130, "Si": 595, "O": 456, "Cl": 149}, "debye_temperature_of_the_mean_frequency_K": 737, "widest_gap_cm-1": 247, "branch_groups": [{"branches": 48, "range_cm-1": [0, 341], "kinetic_energy_percent": {"O": 42, "La": 37, "Cl": 12}}, {"branches": 20, "range_cm-1": [351, 581], "kinetic_energy_percent": {"O": 86, "Si": 13}}, {"branches": 4, "range_cm-1": [828, 837], "kinetic_energy_percent": {"O": 94}}, {"branches": 12, "range_cm-1": [863, 1027], "kinetic_energy_percent": {"O": 57, "Si": 43}}], "zero_point_energy_meV_per_atom": 71.4, "vibrational_free_energy_meV_per_atom": {"50 K": 71, "100 K": 69, "200 K": 58, "298 K": 39, "600 K": -53, "1000 K": -228}, "vibrational_entropy_J_per_K_mol_atoms": {"50 K": 2.0, "100 K": 6.4, "200 K": 14.8, "298 K": 21.5, "600 K": 36.0, "1000 K": 48.0}, "isochoric_heat_capacity_J_per_K_mol_atoms": {"50 K": 3.9, "100 K": 9.1, "200 K": 15.1, "298 K": 18.4, "600 K": 22.6, "1000 K": 24.0}, "isochoric_specific_heat_at_298_K_J_per_g_K": 0.406, "mean_on_site_force_constant_N_per_m": {"La": 176, "Si": 753, "O": 262, "Cl": 62}, "rms_displacement_along_one_axis_at_298_K_Å": {"La": 0.077, "Si": 0.07, "O": 0.092, "Cl": 0.194}, "rms_displacement_along_one_axis_at_0_K_Å": {"La": 0.034, "Si": 0.041, "O": 0.058, "Cl": 0.072}, "rms_displacement_by_axis_at_298_K_Å": {"La": {"a": 0.079, "b": 0.077, "c": 0.072}, "Si": {"a": 0.075, "b": 0.068, "c": 0.065}, "O": {"a": 0.1, "b": 0.089, "c": 0.086}, "Cl": {"a": 0.111, "b": 0.111, "c": 0.283}}}, "structure": {"cell": {"a": 14.547, "b": 6.53, "c": 8.855, "beta": 98.39}, "sites": [["La", "4e", 0, 0.0676, 0.25], ["La", "8f", 0.1849, 0.3963, 0.67], ["Si", "8f", 0.1583, 0.0557, 0.0265], ["O", "8f", 0.0789, 0.1209, 0.5323], ["O", "8f", 0.145, 0.2354, 0.1467], ["O", "8f", 0.1545, 0.1175, 0.8486], ["O", "8f", 0.2412, 0.4435, 0.4187], ["Cl", "4e", 0, 0.5257, 0.25]], "relaxed_in": "r²SCAN", "starting_structure": "a measured one from the Crystallography Open Database"}, "ground_state": {"method": "r²SCAN", "program": "dft", "energy_above_hull_meV_per_atom": 0, "magnetic_order": "none"}, "notes_on_the_results": {"notes": ["The zone's boundary is listed only where a wave doubles the cell. The softest mode there has 80% of its kinetic energy on Cl. Cl moves furthest."]}, "run_times": {"this_property": ["r²SCAN single point (28 atoms, 32 k-points): 23 s on 4 vCPUs (AMD EPYC).", "r²SCAN single point, 193 runs: from 9 s (28 atoms, 32 k-points) to 41 s (56 atoms, 16 k-points) on 16 vCPUs, summing to 70 min.", "r²SCAN DFPT permittivity and Born charges with their ground state (28 atoms, 30 k-points, further k-points of its own for the field's response): 29 s on 16 vCPUs (AMD EPYC).", "phonopy, phonon spectrum and thermal properties from given force constants (28 atoms): 40 s on 4 vCPUs (Intel Xeon).", "phonopy, phonon density of states from given force constants (28 atoms): 15 s on 4 vCPUs (Intel Xeon).", "phonopy, phonon dispersion from given force constants (28 atoms): 2 s on 4 vCPUs (Intel Xeon).", "Together these used 19 vCPU-hours."]}}